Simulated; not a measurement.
{"formula": "Na5Pr4Ge4O16F", "space_group": "I-4", "property": "large polarons", "method": {"name": "r²SCAN, by Fröhlich's model and Feynman's solution of it, from the band masses, the Born charges and the vibrations at Γ", "program": "our DFT code", "known_error": "In our tests on six simple semiconductors and halides, the electrons' coupling lay within 20% of the value that follows from measurements in five (listed by Devreese, arXiv:cond-mat/0004497) and was half of it in CuCl (whose measured phonon we took from memory), and holes, edges of d or f bands and compounds of Pb, Bi or Po weren't tested; none of those tests used our PAW files with 4f in the core."}, "notes": ["With 4f held in the core, the band edges are those of the other electrons, and the real crystal may have a 4f level between them.", "Masses are in electron masses, at the polar phonons' energy from each band edge, and α is the Fröhlich coupling. The model leaves out short-range forces, which can trap a carrier whatever its α.", "The remaining notes are on the crystal's structure and ground state.", "Pr is calculated as trivalent, with its 4f electrons held in the core, so their moment and levels are left out. Its PAW file is pslibrary's, regenerated with an added f projector that was set by agreement with VASP.", "Pr's filled 4f level can really lie above the anions' bands, and narrow the gap greatly.", "The gap in r²SCAN is usually too narrow, unless a real 4f level lies inside it."], "values": {"electron_frohlich_coupling": 2.82, "electron_polaron_binding_meV": 144, "electron_polaron_mass_m_e": 0.83, "hole_frohlich_coupling": null, "hole_polaron_binding_meV": null, "hole_polaron_mass_m_e": null, "mean_longitudinal_polar_phonon_meV": 49}, "structure": {"cell": {"a": 12.128, "c": 5.711}, "sites": [["Na", "2a", 0, 0, 0], ["Na", "8g", 0.0868, 0.3953, 0.4741], ["Pr", "8g", 0.116, 0.8177, 0.4743], ["Ge", "8g", 0.1018, 0.248, 0.9895], ["O", "8g", 0.0351, 0.2195, 0.7236], ["O", "8g", 0.0458, 0.1723, 0.2205], ["O", "8g", 0.1061, 0.3902, 0.0445], ["O", "8g", 0.2039, 0.7618, 0.0748], ["F", "2b", 0, 0, 0.5]], "relaxed_in": "r²SCAN", "starting_structure": "a calculated one from the Materials Project"}, "ground_state": {"method": "r²SCAN", "program": "our DFT code", "energy_above_hull_meV_per_atom": 3, "magnetic_order_without_4f_moments": "none"}, "notes_on_the_results": {"notes": ["ε∞ is 3.19 and ε₀ is 12.9, and 1/ε∞ − 1/ε₀, as a mean over directions, is 0.235. The longitudinal polar modes that screen most lie between 24 and 102 meV. One mean stands for them only roughly.", "Electrons, at Γ: the conductivity mass is 0.47, and α uses ⟨√m⟩² = 0.47. Summed over the polar modes, α is 2.82, and with a mean phonon of 49 meV the length √(ħ/2mω) is 12.9 Å. The polaron is bound by 144 meV, and its mass is 0.83.", "Holes, at Γ: their bands are flat in some direction, so they have no mass, and the model doesn't apply."]}, "run_times": {"this_property": ["Our DFT code, r²SCAN DFPT Γ-point phonons, permittivity and Born charges with their ground state (30 atoms, 24 k-points, 24-point k-mesh for the field's response in a reduced basis): 18 min on 16 vCPUs (AMD EPYC).", "Our DFT code, r²SCAN single point with band energies (30 atoms, 24 k-points, bands at 49 k-points): 16 s on 16 vCPUs (AMD EPYC).", "Together these used 4.8 vCPU-hours."]}}